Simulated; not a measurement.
{"formula": "Y2MnRu3", "space_group": "P6_3/mmc", "property": "relaxed structure and formation energy", "method": {"name": "r²SCAN", "program": "dft", "known_error": "On magnetic metals in our tests, it missed measured formation enthalpies by 0.08 eV per atom and volumes by 2% on average. Its competing phases and elements may have used any of our builds. Put on one zero, their energies agreed within 0.13 meV per atom in nine of ten, but about one magnetic run in fifty ended in another state."}, "notes": ["A learned potential took the relaxation's first steps, and DFT finished it. No distortion of lower symmetry was looked for, except any that an order of spins or orbitals brings, so the crystal may be unstable against one.", "The hull is built from a list of measured and predicted phases of these elements, in the same method. Most of those were relaxed by a learned potential and then loosely by DFT, which in a few left the potential's cell as it was.", "In our tests the cohesive energies of 22 transition metals missed by 0.4 eV per atom on average, and a compound carries its elements' errors in proportion.", "The states at the Fermi level are averaged over about 0.1 eV.", "The formation energy is relative to hcp Y (ferromagnetic in r²SCAN, unlike the real metal; the moments lower that metal by about 40 meV per Y atom), antiferromagnetic δ-Mn (lower in r²SCAN than its usual form) and hcp Ru.", "r²SCAN can give a metal moments that are too large, or that the real one lacks, and can choose the wrong order."], "structure": {"cell": {"a": 5.377, "c": 8.555}, "sites": [["Y", "4f", "1/3", "2/3", 0.0674], ["Mn", "2a", 0, 0, 0], ["Ru", "6h", 0.8287, 0.6574, 0.25]], "relaxed_in": "r²SCAN", "before_relaxation": {"source": "a calculated one, made by putting other elements into a structure from the Materials Project or the Crystallography Open Database and relaxing it with the learned potential PET-OMat", "space_group": "P6_3/mmc", "cell": {"a": 5.367, "c": 8.53}, "sites": [["Y", "4f", "1/3", "2/3", 0.0661], ["Mn", "2a", 0, 0, 0], ["Ru", "6h", 0.8303, 0.6606, 0.25]]}}, "values": {"formation_energy_eV_per_atom": -0.308, "energy_above_hull_meV_per_atom": 0, "cohesive_energy_eV_per_atom": 5.37, "band_gap_eV": 0.0, "states_at_fermi_level_per_eV_per_atom": 0.77, "unenhanced_sommerfeld_coefficient_mJ_per_K2_per_mol_of_atoms": 1.82, "density_g_per_cm3": 8.31, "volume_Å3_per_atom": 17.85, "magnetic_order": "ferromagnetic", "kind_of_order_is_decided_in_this_method": true, "net_moment_μB_per_formula_unit": 2.39, "dimensions_of_bonding": 3, "is_polar": false, "nearest_neighbours_Å": {"Ru–Ru": 2.61, "Mn–Ru": 2.67, "Y–Ru": 3.11}, "neighbours": {"Y": "9 Ru at 3.11 Å, 4 Y (1 at 3.12 and 3 at 3.31 Å) and 3 Mn at 3.16 Å", "Mn": "6 Ru at 2.67 Å and 6 Y at 3.16 Å [icosahedron]", "Ru": "4 Ru (2 at 2.61 and 2 at 2.76 Å), 2 Mn at 2.67 Å and 6 Y at 3.11 Å [icosahedron]"}, "lowest_mixture_of_other_formulas": [{"formula": "Y3Mn2Ru4", "space_group": "P-1", "share_of_atoms": 0.75, "formation_energy_eV_per_atom": -0.303, "structure_is_by_analogy": true}, {"formula": "YRu2", "space_group": "P6_3/mmc", "share_of_atoms": 0.25, "formation_energy_eV_per_atom": -0.314, "structure_is_from": "the Materials Project"}], "energy_above_that_mixture_meV_per_atom": -2}, "notes_on_the_results": {"notes": ["Another structure of this formula, one built by analogy with a form of Y₂NiRu₃, in space group R-3m, is level with the crystal, and has nearly the same volume."]}, "run_times": {"relaxation_and_ground_state": ["r²SCAN single point, 2 runs (12 atoms, spin-polarised): 26 s (75 k-points) and 49 s (196 k-points, light settings) on 4 vCPUs.", "r²SCAN relaxation (12 atoms, 245 k-points, spin-polarised, 5 steps): 57 s on 4 vCPUs (Intel Xeon Platinum 8375C).", "r²SCAN relaxation, 4 runs (spin-polarised): from 47 s (12 atoms, 486 k-points, 4 steps) to 2.3 min (24 atoms, 243 k-points, 5 steps) on 16 vCPUs, summing to 5.5 min.", "r²SCAN single point, 9 runs (spin-polarised): from 9 s (12 atoms, 192 k-points, light settings) to 4.2 min (24 atoms, 224 k-points) on 4 vCPUs, summing to 12 min.", "r²SCAN single point (24 atoms, 96 k-points, spin-polarised, light settings): 33 s on 16 vCPUs (Intel Xeon).", "r²SCAN single point with band energies (12 atoms, 486 k-points, bands at 95 k-points, spin-polarised): 26 s on 16 vCPUs (AMD EPYC).", "Together these used 2.7 vCPU-hours."]}}